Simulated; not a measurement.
{"formula": "Y5Tl3", "space_group": "P6_3/mcm", "property": "orbital make-up of the electronic states", "method": {"name": "r²SCAN, with Löwdin's projections of the states", "program": "our DFT code", "known_error": "In our tests on 61 crystals, our DFT code and VASP agreed within 0.05 eV on a centre and 1 point on a share nine times in ten, but another choice of orbitals often changes a share by 10 to 60% of itself, and typically moves a centre by 0.1 eV, or by 0.3 for an early metal's d and 0.7 for a metal's p."}, "notes": ["Our DFT code projects the states on free atoms' orbitals, made orthogonal by Löwdin's method, and our own script averages over energy, so counts and shares are approximate.", "A shell's centre is the mean energy of the middle 80% of its filled states, over all its element's atoms, and its marks are the means around their 10% and 90% points. Its count includes its share of the bonds, so a formally empty shell has one too.", "Energies are from the Fermi level, and states are counted down to −17 eV. A shell may have gaps between its marks, so its centre is a mean and needn't be a level. Weight in a distant band can pull a mark far out, and the centre too.", "Densities of states are of both spins, and are converged to about 5%, except beside narrow peaks and in dips. Those at the Fermi level are averaged over about 0.1 eV, so beside a steep edge they take in its tail.", "The rest of the states lies in shells that aren't named, such as most elements' outer s, or in no orbital, as between the atoms. Most metals' empty p shells aren't projected on, so their neighbours' counts and shares take in part of that weight.", "The d shell of Y is wide enough to take in part of the neighbours' states, so its weight in the filled states and at the Fermi level can be too high.", "These states are calculated without spin–orbit coupling, which would split Tl 6p."], "caution": "The crystal's structure or ground state is in some doubt; see the notes after the results.", "structure": {"cell": {"a": 9.002, "c": 6.68}, "sites": [["Y", "4d", "1/3", "2/3", 0], ["Y", "6g", 0.2385, 0, 0.25], ["Tl", "6g", 0.5985, 0, 0.25]], "relaxed_in": "r²SCAN", "starting_structure": "a calculated one from the Materials Project"}, "values": {"filled_shells": {"Y 4d": {"electrons_per_atom": 1.9, "centre_eV": -1.22, "lower_mark_eV": -5.5, "upper_mark_eV": -0.1}, "Tl 6s": {"electrons_per_atom": 1.3, "centre_eV": -6.65, "lower_mark_eV": -7.5, "upper_mark_eV": -4.7}, "Tl 6p": {"electrons_per_atom": 2.6, "centre_eV": -1.28, "lower_mark_eV": -3.2, "upper_mark_eV": -0.2}}, "states_at_the_fermi_level_per_eV_per_atom": 1.08, "mean_states_per_eV_per_atom_in_ranges_from_the_fermi_level": {"−1.5 to 0 eV": 1.01, "−0.3 to 0 eV": 1.47, "0 to 0.3 eV": 0.66, "0 to 1.5 eV": 0.72}, "shares_at_the_fermi_level_percent": {"Y 4d": 66, "Tl 6p": 29, "Tl 6s": 1, "the rest": 4}, "states_at_the_fermi_level_per_eV_per_atom_of_its_element": {"Y 4d": 1.14, "Tl 6s": 0.017, "Tl 6p": 0.84}}, "ground_state": {"method": "r²SCAN", "program": "our DFT code", "energy_above_hull_meV_per_atom": 10, "magnetic_order": "none"}, "notes_on_the_results": {"notes": ["Within 1.5 eV of the Fermi level the density of states, per eV and atom and averaged over about 0.1 eV, is highest (1.69) at −0.15 eV. It stays above half of that from −0.83 to +0.08 eV. Within 1.5 eV of the Fermi level it is lowest (0.34) at +0.40 eV.", "The remaining notes are on the crystal's structure and ground state.", "Learned potentials relaxed some other structures of this formula and put them higher, and DFT didn't calculate them, so one may still be lower."]}, "run_times": {"this_property": ["Our DFT code, r²SCAN single point with density of states (16 atoms, 150 k-points, 810-point k-mesh for the density of states): 29 s on 16 vCPUs (AMD EPYC)."]}}